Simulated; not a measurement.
{"formula": "Bi2RuO6", "space_group": "C2/m", "property": "dielectric response", "method": {"name": "r²SCAN finite displacements for the vibrations and the Born charges, by forces and Berry phases, and PBEsol+U (U = 3.5 eV on Ru) perturbation theory for the electronic permittivity, at 0 K, in its magnetic order and averaged over that order's domains", "program": "dft", "known_error": "In our tests on magnetic insulators, nearly all with a U, PBEsol's electronic permittivity on its own structures was typically 17% above the measured one (17 crystals, whose mean errors ran from 5 to 40%), and in CrN, where it stood in as it does here, both permittivities were about 35% above those of one measured film, but no tested crystal had a moment on a 4d or 5d metal."}, "notes": ["The indices and the reflectance, at normal incidence, hold well below the gap and above the vibrations, and the polarisability is by Clausius and Mossotti's relation. A single permittivity is a mean over directions, and the single index and the reflectance follow from the mean electronic permittivity. The principal indices are listed lowest first, and the birefringence is their spread.", "Tensors have x along a and y in the plane of a and b, and a Born tensor is that of the atom at its site's listed position, with a row for each direction of the field. An element's sites are numbered in the structure's order.", "The listed frequencies are harmonic, at Γ and transverse, with each degenerate set given once. Stability away from Γ wasn't calculated.", "The values leave out spin–orbit coupling.", "The remaining notes are on the crystal's structure and ground state.", "The magnetic orders were compared without spin–orbit coupling, which is strong on Ru, and can change which is lowest.", "r²SCAN can choose the wrong magnetic order, or give one to a crystal that really has none."], "caution": "Some of these results are doubtful; see the notes after them.", "values": {"static_permittivity": null, "electronic_permittivity": 16.5, "ionic_permittivity": null, "refractive_index": 4.06, "principal_refractive_indices": [3.242, 3.421, 5.213], "birefringence": 1.971, "reflectance_below_the_gap": 0.365, "electronic_polarisability_Å3_per_formula_unit": 23.8, "static_permittivity_tensor": null, "electronic_permittivity_tensor": [[10.6, 0, 0.3], [0, 27.2, 0], [0.3, 0, 11.6]], "born_charges_e": [{"site": "Bi1", "mean": 5.48, "tensor": [[5.25, 0, 0.16], [0, 5.46, 0], [-0.81, 0, 5.72]]}, {"site": "Bi2", "mean": 4.88, "tensor": [[5.28, 0, -0.21], [0, 5.14, 0], [0.64, 0, 4.21]]}, {"site": "Ru", "mean": 7.96, "tensor": [[5.61, 0, -0.38], [0, 12.76, 0], [0.36, 0, 5.51]]}, {"site": "O1", "mean": -3.96, "tensor": [[-0.97, 0, 0.12], [0, -9.96, 0], [0.06, 0, -0.95]]}, {"site": "O2", "mean": -3.2, "tensor": [[-3.11, 0, 0.41], [0, -3.1, 0], [-0.21, 0, -3.39]]}, {"site": "O3", "mean": -3.52, "tensor": [[-3.67, 0, -0.39], [0, -3.26, 0], [0.29, 0, -3.63]]}, {"site": "O4", "mean": -2.6, "tensor": [[-2.69, 0, -1.1], [0, -2.44, 0], [-1.57, 0, -2.68]]}, {"site": "O5", "mean": -2.31, "tensor": [[-3.22, 0, 1.66], [0, -1.98, 0], [2.1, 0, -1.75]]}, {"site": "O6", "mean": -2.71, "tensor": [[-2.47, 0, -0.28], [0, -2.62, 0], [-0.85, 0, -3.04]]}], "infrared_active_frequencies_cm-1": [46, 54, 71, 79, 98, 136, 185, 230, 231, 273, 279, 286, 319, 348, 375, 383, 389, 391, 413, 442, 587, 607, 710, 793], "permittivity_that_each_adds": null, "other_optical_frequencies_cm-1": [52, 63, 64, 75, 97, 120, 123, 148, 163, 212, 267, 269, 281, 306, 341, 347, 383, 388, 402, 426, 438, 439, 469, 572, 624, 690, 795], "highest_polar_longitudinal_frequency_cm-1": 823}, "structure": {"cell": {"a": 15.846, "b": 3.809, "c": 8.064, "beta": 102}, "sites": [["Bi", "4i", 0.1629, 0, 0.0712], ["Bi", "4i", 0.177, 0, 0.6068], ["Ru", "4i", 0.4977, 0, 0.2951], ["O", "4i", 0.0045, 0, 0.7016], ["O", "4i", 0.2312, 0, 0.3635], ["O", "4i", 0.2549, 0, 0.8826], ["O", "4i", 0.3887, 0, 0.1693], ["O", "4i", 0.4258, 0, 0.8363], ["O", "4i", 0.4222, 0, 0.4894]], "relaxed_in": "r²SCAN", "starting_structure": "a guess, made by putting other elements into another crystal's structure, and relaxing or resizing it with learned potentials"}, "ground_state": {"method": "r²SCAN", "program": "dft", "energy_above_hull_meV_per_atom": 0, "magnetic_order": "antiferromagnetic"}, "notes_on_the_results": {"notes": ["Perturbation theory here doesn't take r²SCAN with spin, so the electronic permittivity is PBEsol+U's, on the same structure. HSE06 gave no electronic permittivity. The response to a field didn't converge with the k-points of our usual mesh, and no finer one was run. So PBEsol stood in for HSE06, with a U of 3.5 eV on Ru. In our tests PBEsol+U's value was 8 to 34% above HSE06's in seven magnets, and 81% in one with a narrow gap, so it doesn't compare well with another crystal's in HSE06.", "The static permittivity is too unsure to count as a result. A polar vibration, at 46 cm⁻¹, is too near zero to tell whether the crystal would distort, since for such a vibration a real frequency under 60 cm⁻¹ can't be told from an imaginary one. As calculated, the static permittivity would be 98.7 along b, and from 38.4 to 68.1 in the plane of a and c, with a mean of 68.4. The polar vibrations' mean frequency, weighted by what each adds and taken over inverse squares, is only roughly 79 cm⁻¹.", "The lowest optical vibration's kinetic energy is 44% Bi, 32% Ru and 24% O, and the highest one's 90% O and 10% Ru.", "With so narrow a gap the electronic permittivity can be far off.", "Whether it has a gap depends on its magnetic state, since it is a metal in at least one other that was tried.", "The structure's symmetry forbids piezoelectricity.", "A comparison in PBEsol, with a U of 3.5 eV on Ru, on the crystal relaxed again, gave no result. In PBEsol+U the least direct gap is only 0.30 eV, under our limit of 0.3 eV, below which the response to a field may not be converged. That relaxation, and any run in PBEsol with phonons or Berry phases, count in this record's times, but not in its values.", "The remaining notes are on the crystal's structure and ground state.", "The ground state's band edges weren't searched for again with spin–orbit coupling, so its gap with that may be too wide.", "Without a U, the gap in r²SCAN of a compound with moments on an open d shell can be several times too narrow."]}, "run_times": {"this_property": ["r²SCAN finite-difference Γ-point phonons with their ground state (36 atoms, 100 k-points, spin-polarised): 2.8 h on 16 vCPUs (AMD EPYC).", "r²SCAN single point with Berry-phase polarisation, 55 runs (36 atoms, 5×5×5 k-mesh, spin-polarised): 6.1 to 15 min each on 16 vCPUs, summing to 8.9 h.", "HSE06 single point (36 atoms, 3×3×3 k-mesh, spin-polarised): 15 min on 16 vCPUs (AMD EPYC).", "HSE06 DFPT permittivity and Born charges with their ground state (36 atoms, 3×3×3 k-mesh, spin-polarised): 2.0 h on 32 vCPUs (AMD EPYC).", "PBEsol+U single point, 5 runs (36 atoms, spin-polarised): from 15 s (3×3×3 k-mesh) to 54 s (96 k-points) on 16 vCPUs, summing to 2.8 min.", "PBEsol+U search for the lowest filling of the orbitals (36 atoms, 8 k-points, spin-polarised, light settings): 18 s on 4 vCPUs (Intel Xeon).", "PBEsol+U single point with band energies, 7 runs (36 atoms, 100 k-points, spin-polarised): from 56 s (bands at 67 k-points) to 2.5 min (bands at 177 k-points) on 16 vCPUs (AMD EPYC), summing to 11 min.", "PBEsol+U DFPT permittivity and Born charges with their ground state (36 atoms, 100 k-points, spin-polarised): 2.4 h on 32 vCPUs (Intel Xeon).", "PBEsol+U relaxation (36 atoms, 48 k-points, spin-polarised, 10 steps): 2.5 min on 16 vCPUs (AMD EPYC).", "Together these used 339 vCPU-hours."]}}